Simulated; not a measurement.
{"formula": "Sc3TiCu2", "space_group": "P4mm", "property": "plasma frequency and Fermi velocity", "method": {"name": "r²SCAN", "program": "The DFT code and BoltzTraP2 26.3.1", "known_error": "In our tests on 28 metals, its plasma frequencies missed the measured ones by 13% in the median and were mostly too high, most of all in the magnets Fe and FeSn, at 1.7 and 2.6 times the measured."}, "notes": ["BoltzTraP2 interpolated the bands from 180 irreducible k-points. The sums over the Fermi surface are at 300 K, without spin–orbit coupling. The plasma frequency is Drude's, unscreened. All electrons are taken to have one mean free path λ, which isn't calculated. Correlations that make electrons heavier are left out.", "These are the figures of the magnetic order that is given, and can change much with that order.", "The remaining notes are on the crystal's structure and ground state.", "r²SCAN can give a metal moments that are too large, or that the real one lacks, and can choose the wrong order."], "structure": {"cell": {"a": 3.168, "c": 11.174}, "sites": [["Sc", "1a", 0, 0, 0], ["Sc", "1a", 0, 0, 0.296], ["Sc", "1b", 0.5, 0.5, 0.5287], ["Ti", "1b", 0.5, 0.5, 0.8068], ["Cu", "1a", 0, 0, 0.6851], ["Cu", "1b", 0.5, 0.5, 0.146]], "relaxed_in": "r²SCAN", "starting_structure": "a calculated one from the Open Quantum Materials Database"}, "values": {"plasma_frequency_eV": 3.16, "rms_fermi_velocity_1e5_m_per_s": 3.09, "resistivity_times_mean_free_path_1e-16_ohm_m2": 16.9, "lowest_plasma_frequency_eV": 1.63, "highest_plasma_frequency_eV": 3.69, "resistivity_times_mean_free_path_along_best_axis_1e-16_ohm_m2": 12.5, "resistivity_times_mean_free_path_along_worst_axis_1e-16_ohm_m2": 55.4, "spin_polarisation_of_current_percent": -25}, "ground_state": {"method": "r²SCAN", "program": "dft", "energy_above_hull_meV_per_atom": 104, "magnetic_order": "ferromagnetic"}, "notes_on_the_results": {"notes": ["The plasma frequency is 3.69 eV in the ab plane and 1.63 along c, with a root mean square of 3.16.", "The resistivity times λ is 12.5 × 10⁻¹⁶ Ω m² in the ab plane and 55.4 along c, with a harmonic mean of 16.9.", "The mean plasma frequency is 1.93 eV for the majority spin and 2.50 eV for the minority spin, which add in squares. In these sums the two spins have 0.42 and 0.33 states per eV and atom, with root-mean-square velocities of 2.53 and 3.68 × 10⁵ m/s. With one relaxation time, the current's spin polarisation is 25%, in favour of the minority spin."]}, "run_times": {"this_property": ["r²SCAN single point with band energies, 3 runs (6 atoms, 968 k-points, spin-polarised): from 12 s (bands at 180 k-points) to 44 s (bands at 320 k-points) on 16 vCPUs, summing to 76 s.", "BoltzTraP2, band interpolation and Boltzmann transport, 2 runs (6 atoms, 11 bands): 6 s (84 irreducible k-points) and 6 s (180 irreducible k-points) on 4 vCPUs (Intel Xeon).", "Together these used 21 vCPU-minutes."]}}